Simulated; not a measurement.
{"formula": "YWN3", "space_group": "P2_1/m", "property": "lattice thermal conductivity", "of": {"temperature_K": 300}, "method": {"name": "the phonons' Boltzmann equation with three-phonon, four-phonon and isotope scattering, and wave-like tunnelling between branches, on forces from r²SCAN", "program": "The DFT code, phono3py 4.13 and FourPhonon 1.3, with our own scripts for the force constants", "known_error": "In our test of r²SCAN near 300 K on 44 crystals that are bonded in three dimensions, it lay typically 13% above single crystals' measured values and 50% above polycrystals', and one in ten was off by a factor of 2."}, "notes": ["The crystal is taken as perfectly ordered, and any mixing of its elements on one kind of site, as in a solid solution, would usually lower the conductivity, and greatly if their masses differ widely.", "The conductivity is a mean over directions, for the perfect lattice as it is at 0 K, whether or not that survives to this temperature.", "The force constants were fitted to the forces in 142 randomly displaced supercells, with Born charges found by perturbation theory with r²SCAN.", "The strongest bonds set the cubic forces' share, which says little of a loosely held atom.", "The carriers' medians are weighted by the heat that each mode carries, and that of the free path needn't be the product of the other two. These medians follow whichever modes still carry the heat, so more scattering can raise them.", "The carriers' speed along a direction is only its part that way, and the figures that name no direction are of the mean.", "Branches are counted from the lowest at each wavevector.", "The phonons' mesh has 945 wavevectors, and a listed mode's share of the heat is that of all its equivalent wavevectors together. The modes nearest Γ also stand for the longer waves that the mesh misses, so their shares, and those of the lowest frequencies, depend on the mesh.", "Tunnelling between branches is in the conductivity, and is left out of the shares of the heat and of the medians.", "The grains' walls are taken to scatter every phonon. The values by axis within one grain have the bulk crystal's tunnelling.", "Wavevectors q are in the reciprocal axes of the conventional cell.", "The values leave out spin–orbit coupling.", "The remaining notes are on the crystal's structure and ground state.", "The gap in r²SCAN is typically 20 to 30% too narrow, by our tests."], "caution": "The crystal's structure or ground state is in some doubt; see the notes after the results.", "values": {"conductivity_W_per_m_K": 9.2, "conductivity_by_axis_W_per_m_K": {"a": 6.0, "b": 14, "c": 7.5}, "principal_conductivities_W_per_m_K": [5.9, 8.1, 14], "isotopically_pure_conductivity_W_per_m_K": 9.2, "conductivity_in_100_nm_grains_W_per_m_K": 5.8, "conductivity_by_axis_within_one_100_nm_grain_W_per_m_K": {"a": 3.6, "b": 9.4, "c": 4.2}, "frequency_below_which_heat_is_carried_in_100_nm_grains_cm-1": {"50%": 89, "90%": 253}, "percent_of_heat_by_the_lowest_three_branches_in_100_nm_grains": 56, "lattice_thermal_diffusivity_mm2_per_s": 4.7, "isochoric_heat_capacity_MJ_per_m3_K": 1.94, "heat_carriers": {"median_free_path_nm": 38, "median_speed_km_per_s": 2.9, "median_lifetime_ps": 13, "percent_of_heat_capacity_that_carries_half_the_heat": 1.5}, "heat_carriers_along_the_best_direction": {"median_speed_km_per_s": 2.5, "median_lifetime_ps": 9.0, "percent_of_heat_capacity_that_carries_half_the_heat": 1.9}, "heat_carriers_along_the_worst_direction": {"median_speed_km_per_s": 2.1, "median_lifetime_ps": 15, "percent_of_heat_capacity_that_carries_half_the_heat": 0.54}, "frequency_below_which_heat_is_carried_cm-1": {"50%": 60, "90%": 170}, "percent_of_heat_by_frequency_cm-1": {"0 to 50": 42, "50 to 100": 29, "100 to 150": 16, "150 to 200": 4, "200 to 250": 1, "250 to 300": 1, "300 to 350": 1, "over 350": 5}, "percent_of_heat_by_branch": {"1": 23, "2": 31, "3": 17, "4": 7, "5": 5, "6": 3, "7 to 30": 15}, "modes_that_carry_the_most_heat": [{"branch": 2, "at": "q = (0, 1/15, 0)", "equivalent_wavevectors": 2, "frequency_cm-1": 23, "speed_km_per_s": 3.7, "lifetime_ps": 220, "percent_of_heat": 3.6}, {"branch": 2, "at": "q = (0, 0, 1/7)", "equivalent_wavevectors": 2, "frequency_cm-1": 22, "speed_km_per_s": 3.5, "lifetime_ps": 200, "percent_of_heat": 2.8}, {"branch": 2, "at": "q = (1/9, 0, −1/7)", "equivalent_wavevectors": 2, "frequency_cm-1": 20, "speed_km_per_s": 4.1, "lifetime_ps": 130, "percent_of_heat": 2.8}, {"branch": 1, "at": "q = (1/9, 0, 0)", "equivalent_wavevectors": 2, "frequency_cm-1": 17, "speed_km_per_s": 4.0, "lifetime_ps": 100, "percent_of_heat": 2.1}, {"branch": 3, "at": "q = (0, 0, 1/7)", "equivalent_wavevectors": 2, "frequency_cm-1": 34, "speed_km_per_s": 5.2, "lifetime_ps": 64, "percent_of_heat": 2.0}, {"branch": 2, "at": "q = (1/9, 1/15, −1/7)", "equivalent_wavevectors": 4, "frequency_cm-1": 35, "speed_km_per_s": 3.7, "lifetime_ps": 72, "percent_of_heat": 1.9}, {"branch": 3, "at": "q = (1/9, 0, 0)", "equivalent_wavevectors": 2, "frequency_cm-1": 37, "speed_km_per_s": 5.1, "lifetime_ps": 47, "percent_of_heat": 1.5}, {"branch": 3, "at": "q = (1/9, 0, −1/7)", "equivalent_wavevectors": 2, "frequency_cm-1": 37, "speed_km_per_s": 5.0, "lifetime_ps": 45, "percent_of_heat": 1.4}], "heat_capacity_weighted_anharmonic_linewidth_percent_of_frequency": 2.0, "cubic_forces_at_classical_thermal_displacements_percent_of_harmonic": 13, "four_phonon_percent_of_heat_carrying_phonons_scattering": 4, "tunnelling_percent_of_conductivity": 3}, "structure": {"cell": {"a": 5.714, "b": 3.633, "c": 7.924, "beta": 108.28}, "sites": [["Y", "2e", 0.2015, 0.25, 0.3998], ["W", "2e", 0.3847, 0.25, 0.8197], ["N", "2e", 0.0728, 0.25, 0.6539], ["N", "2e", 0.5612, 0.25, 0.6637], ["N", "2e", 0.6324, 0.25, 0.0904]], "relaxed_in": "r²SCAN", "starting_structure": "a calculated one from the Materials Project"}, "ground_state": {"method": "r²SCAN", "program": "dft", "energy_above_hull_meV_per_atom": 36, "magnetic_order": "none"}, "notes_on_the_results": {"notes": ["The direction of the lowest principal value lies 11° from a.", "The conductivity would be 5% higher without four-phonon scattering, and 3% lower in the relaxation-time approximation.", "Our own correction for the longest sound waves, which phono3py's mesh samples poorly, gives 12% of the conductivity.", "Tunnelling isn't calculated again for the mean values without four-phonon scattering, with one isotope of each element and in grains, but is held at 0.23 W/(m K).", "By the fitted force constants, the lowest optical mode at Γ is 84 cm⁻¹, moving the atoms mostly along b, with 93% of its kinetic energy on W; and the lowest mode of the waves that double the cell, at q = (0, 0, 1/2), is 21 cm⁻¹, moving the atoms mostly along a, with 46% of its kinetic energy on Y, 40% on W and 14% on N. Under 40 cm⁻¹ the fit can be off by tens of cm⁻¹, and can hide a weak instability.", "A separate calculation of its harmonic spectrum, by frozen waves, found no imaginary mode at its own wavevectors.", "The remaining notes are on the crystal's structure and ground state.", "The crystal lies 36 meV per atom above another structure of this formula, one from our own calculations in space group Pnma."]}, "run_times": {"this_property": ["Drawing of randomly displaced supercells: 2 s on 4 vCPUs (AMD EPYC).", "r²SCAN single point, 60 runs: from 15 s (30 atoms, 10 k-points) to 28 s (40 atoms, 10 k-points) on 4 vCPUs (AMD EPYC), summing to 22 min.", "r²SCAN single point, 86 runs: from 7 s (40 atoms, 12 k-points) to 23 s (50 atoms, 24 k-points) on 16 vCPUs (AMD EPYC), summing to 18 min.", "r²SCAN DFPT permittivity and Born charges with their ground state (10 atoms, 96 k-points, further k-points of its own for the field's response): 18 s on 16 vCPUs (AMD EPYC).", "phono3py and FourPhonon, phonon Boltzmann transport with three-phonon scattering and randomly sampled four-phonon processes, after a fit of force constants to given forces (10 atoms, 945 three-phonon q-points): 4.7 min on 16 vCPUs (Intel Xeon).", "Together these used 7.5 vCPU-hours."]}}